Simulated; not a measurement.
{"formula": "Au5Zn3In", "space_group": "P6_3/mcm", "property": "orbital make-up of the electronic states", "method": {"name": "r²SCAN, with Löwdin's projections of the states", "program": "our DFT code", "known_error": "In our tests on 61 crystals, our DFT code and VASP agreed within 0.05 eV on a centre and 1 point on a share nine times in ten, but another choice of orbitals often changes a share by 10 to 60% of itself, and typically moves a centre by 0.1 eV, or by 0.3 for an early metal's d and 0.7 for a metal's p."}, "notes": ["Our DFT code projects the states on free atoms' orbitals, made orthogonal by Löwdin's method, and our own script averages over energy, so counts and shares are approximate.", "A shell's centre is the mean energy of the middle 80% of its filled states, over all its element's atoms, and its marks are the means around their 10% and 90% points. Its count includes its share of the bonds, so a formally empty shell has one too.", "In our tests against measurement (in arXiv:1505.05245 and arXiv:2007.11150), r²SCAN put the d states of Zn and Cd 1.6 to 3.2 eV too high.", "Energies are from the Fermi level, and states are counted down to −12 eV, or −17 for Zn 3d, In 5s and In 5p. A shell may have gaps between its marks, so its centre is a mean and needn't be a level. Weight in a distant band can pull a mark far out, and the centre too.", "Densities of states are of both spins, and are converged to about 5%, except beside narrow peaks and in dips. Those at the Fermi level are averaged over about 0.1 eV, so beside a steep edge they take in its tail.", "These states are calculated without spin–orbit coupling, which would split Au 5d and In 5p."], "caution": "Some of these results are doubtful; see the notes after them.", "structure": {"cell": {"a": 7.844, "c": 5.731}, "sites": [["Au", "4d", "1/3", "2/3", 0], ["Au", "6g", 0.3154, 0, 0.25], ["Zn", "6g", 0.642, 0, 0.25], ["In", "2b", 0, 0, 0]], "relaxed_in": "r²SCAN", "starting_structure": "a calculated one from the Alexandria database"}, "values": {"filled_shells": {"Au 5d": {"electrons_per_atom": 9.8, "centre_eV": -4.96, "lower_mark_eV": -6.8, "upper_mark_eV": -3.4}, "Zn 3d": {"electrons_per_atom": 10.0, "centre_eV": -7.89, "lower_mark_eV": -8.2, "upper_mark_eV": -6.9}, "In 5s": {"electrons_per_atom": 1.2, "centre_eV": -6.66, "lower_mark_eV": -10.3, "upper_mark_eV": -1.3}, "In 5p": {"electrons_per_atom": 2.8, "centre_eV": -4.52, "lower_mark_eV": -8.7, "upper_mark_eV": -0.8}}, "states_at_the_fermi_level_per_eV_per_atom": 0.2, "mean_states_per_eV_per_atom_in_ranges_from_the_fermi_level": {"−1.5 to 0 eV": 0.26, "−0.3 to 0 eV": 0.22, "0 to 0.3 eV": 0.22, "0 to 1.5 eV": 0.25}, "shares_at_the_fermi_level_percent": {"Au 5d": 14, "In 5p": 13, "In 5s": 5, "Zn 3d": 1, "the rest": 68}, "states_at_the_fermi_level_per_eV_per_atom_of_its_element": {"Au 5d": 0.05, "Zn 3d": 0.004, "In 5s": 0.086, "In 5p": 0.24}}, "ground_state": {"method": "r²SCAN", "program": "our DFT code", "energy_above_hull_meV_per_atom": 85, "magnetic_order": "none"}, "notes_on_the_results": {"notes": ["Within 1.5 eV of the Fermi level the density of states, per eV and atom and averaged over about 0.1 eV, is highest (0.32) at −0.85 eV. Within 1.5 eV of the Fermi level it is lowest (0.20) at the Fermi level.", "The rest of the states lies in shells that aren't named, such as most elements' outer s, or in no orbital, as between the atoms. At the Fermi level it is so large that the named shells are a poor description. Most metals' empty p shells aren't projected on, so their neighbours' counts and shares take in part of that weight."]}, "run_times": {"this_property": ["Our DFT code, r²SCAN single point with density of states (18 atoms, 6×6×6 k-mesh, 1,200-point k-mesh for the density of states): 75 s on 16 vCPUs (Intel Xeon)."]}}